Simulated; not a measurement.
{"formula": "Ti3Ni2Au3", "space_group": "P-62m", "property": "orbital make-up of the electronic states", "method": {"name": "r²SCAN, with Löwdin's projections of the states", "program": "our DFT code", "known_error": "In our tests on 61 crystals, our DFT code and VASP agreed within 0.05 eV on a centre and 1 point on a share nine times in ten, but another choice of orbitals often changes a share by 10 to 60% of itself, and typically moves a centre by 0.1 eV, or by 0.3 for an early metal's d and 0.7 for a metal's p."}, "notes": ["Our DFT code projects the states on free atoms' orbitals, made orthogonal by Löwdin's method, and our own script averages over energy, so counts and shares are approximate.", "A shell's centre is the mean energy of the middle 80% of its filled states, over all its element's atoms, and its marks are the means around their 10% and 90% points. Its count includes its share of the bonds, so a formally empty shell has one too.", "Energies are from the Fermi level, and states are counted down to −12 eV, or −17 for Ti 3d. A shell may have gaps between its marks, so its centre is a mean and needn't be a level. Weight in a distant band can pull a mark far out, and the centre too.", "Densities of states are of both spins, and are converged to about 5%, except beside narrow peaks and in dips. Those at the Fermi level are averaged over about 0.1 eV, so beside a steep edge they take in its tail.", "The rest of the states lies in shells that aren't named, such as most elements' outer s, or in no orbital, as between the atoms. Most metals' empty p shells aren't projected on, so their neighbours' counts and shares take in part of that weight.", "These states are calculated without spin–orbit coupling, which would split Au 5d."], "structure": {"cell": {"a": 6.767, "c": 3.065}, "sites": [["Ti", "3f", 0.4146, 0, 0], ["Ni", "2d", "1/3", "2/3", 0.5], ["Au", "3g", 0.7559, 0, 0.5]], "relaxed_in": "r²SCAN", "starting_structure": "a calculated one from the Alexandria database"}, "values": {"filled_shells": {"Ti 3d": {"electrons_per_atom": 2.9, "centre_eV": -2.24, "lower_mark_eV": -5.7, "upper_mark_eV": -0.2}, "Ni 3d": {"electrons_per_atom": 8.8, "centre_eV": -2.47, "lower_mark_eV": -4.0, "upper_mark_eV": -1.6}, "Au 5d": {"electrons_per_atom": 9.6, "centre_eV": -5.33, "lower_mark_eV": -6.5, "upper_mark_eV": -3.3}}, "states_at_the_fermi_level_per_eV_per_atom": 0.65, "mean_states_per_eV_per_atom_in_ranges_from_the_fermi_level": {"−1.5 to 0 eV": 0.59, "−0.3 to 0 eV": 0.77, "0 to 0.3 eV": 0.6, "0 to 1.5 eV": 1.05}, "shares_at_the_fermi_level_percent": {"Ti 3d": 64, "Ni 3d": 10, "Au 5d": 7, "the rest": 19}, "states_at_the_fermi_level_per_eV_per_atom_of_its_element": {"Ti 3d": 1.11, "Ni 3d": 0.26, "Au 5d": 0.12}}, "ground_state": {"method": "r²SCAN", "program": "our DFT code", "energy_above_hull_meV_per_atom": 24, "magnetic_order": "none"}, "notes_on_the_results": {"notes": ["Within 1.5 eV of the Fermi level the density of states, per eV and atom and averaged over about 0.1 eV, is highest (1.59) at +0.45 eV. It stays above half of that from +0.23 to +1.03 eV. Within 1.5 eV of the Fermi level it is lowest (0.33) at −0.95 eV."]}, "run_times": {"this_property": ["Our DFT code, r²SCAN single point with density of states (8 atoms, 432 k-points, 2,541-point k-mesh for the density of states): 1.7 min on 4 vCPUs (AMD EPYC)."]}}